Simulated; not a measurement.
{"film": "amorphous In–Ga–Zn oxide (In:Ga:Zn = 2:3:1)", "defect": "two H in an oxygen vacancy", "series": "Pairs of H in oxygen vacancies in amorphous In–Ga–Zn oxide (In:Ga:Zn = 2:3:1), from site to site", "method": "Plane-wave PAW DFT in our DFT code, at the one k-point (¼, ¼, ¼) and at the film's own fixed lattice. r²SCAN found the structures, with the middle of a smooth cutoff at 330 eV in the searches and then at 540 eV. HSE06, DD-PBE0 and HISS are single points at those structures, at 510 eV. DD-PBE0 has 1/ε∞ = 0.282 of exact exchange, by the film's calculated ε∞, and HISS is a double range-separated hybrid. An even number of electrons was relaxed without spin, and then tested for a lower magnetic state in r²SCAN, but in the hybrids only at saddles with a narrow gap. \"HSE06, relaxed\" is no single point, but has each structure converged again in HSE06. At each charge DFT relaxed starting structures about the site, and for a full shell that stayed there a learned potential proposed more. The lowest form at the site was taken, which needn't be the lowest in the cell. Where hops were searched, it then settled, step by step, into any lower minimum that it reaches with its electrons kept, either over less than 0.2 eV or, if that minimum is no hop away, by a way no higher than its lowest hop. Values are for the settled form unless they say otherwise. At charge 0 only forms with both H on metals were searched, and others may lie lower. At +2, which was searched less widely, the pair is H₂, or one H on metal with a hydroxyl near it. A formation energy has the Fermi level at the conduction edge, counts O from ½O₂ and H from ½H₂ at rest, and has Kumagai and Oba's correction for a charge's images. A level (q/q′) is the Fermi level at which those charges tie. Levels are counted from the same method's conduction edge in the perfect cell, with its atoms at rest, so a negative one is in the gap and a positive one in the band. That edge is at Γ, from a 2×2×2 mesh. Electrons that spread over more than a quarter of the atoms are the band's, and give no value. Atoms' shares and charges, lengths and harmonic wavenumbers are r²SCAN's. A free energy adds the ideal gas and three modes for each atom that comes or goes, and no other change in the film's vibrations or edges. To see whether the glass itself had relaxed, each full shell's form was undone, with any missing O put back in the best of up to 25 holes. A form one hop away wasn't, and may include such a gain. It's the end of one of the lowest few hops, and others may end lower. In, Ga and Zn count as bonded to O within 2.65, 2.35 and 2.5 Å, and to H within 2.45, 2.2 and 2.25. A bond to O is broken or made if it passes that by 0.15 Å on both sides. Coordinates are in Å from the O, the vacant site, the H or the middle of two H.", "film's_making": "The film is modelled by 8 cubic, periodic and stoichiometric cells of 174 atoms, with no surface and no hydrogen of their own. A learned potential cooled each from a melt, at 10 K/ps from 1,900 to 700 K, at no pressure. r²SCAN relaxed the cells to zero pressure, though a cube keeps a shear stress of about 1 GPa, and aged them: it put a vacancy (neutral, and +2) or a proton at each O, or a hydride beside each metal atom, relaxed, undid that and relaxed again, and kept any form that was over 0.04 eV lower with no O–O or metal–metal bond. A wider search can still find lower ones. A sputtered or ALD film isn't made so, and its structure may differ.", "known_errors": "At 34 sites r²SCAN's search was repeated with twice the effort and another seed. Of their 60 forms, 49 kept their energy within 0.05 eV. Seven came out lower, by up to 0.4 eV (about 30% of r²SCAN's gap), and four higher, by up to 0.75. Forms in five compositions were relaxed again in cells eight times as large, in r²SCAN at the lower cutoff and with no new search. Some bare vacancies then gave their electrons to the band, and fell by 0.4 to 1.5 eV (30% of r²SCAN's gap or more), so the small cell can hold forms that a film wouldn't. They were all three neutral ones whose filled level lay within 0.3 eV of the conduction edge, three of 13 from there to 0.7, and seven of nine at +1 within 0.6, but none of 13 deeper forms. With electrons kept at the defect, 39 levels moved by 0.05 eV (root mean square; 4% of that gap), and 81 formation energies by 0.06, but 20 others, in which more than five atoms move over 0.5 Å, by 0.18 (15%). At the same structures, 16 r²SCAN levels differed in VASP by 0.04 eV, and 40 formation energies by 0.07 (root mean squares; 3 and 5% of the gap). From each method's conduction edge, 29 levels lay on average 0.57 eV higher in r²SCAN than in the RPA with G₀W₀'s edge, and 0.40 higher in HSE06 (19 and 14% of G₀W₀'s gap). DD-PBE0's and HISS's differed from the RPA's by 2 and 5% of it (root mean squares), though their gaps are 17% wider.", "lab_check": "We found no measured thermodynamic level or formation energy of this defect in an amorphous film, so those and their trends with composition are unchecked. HSE06's gap of amorphous InGaZnO₄ is 21% under measured ones, and DD-PBE0's and HISS's are 8 to 9% over.", "cell": {"atoms": "In24 Ga36 Zn12 O102", "side_Å": 12.98, "film's_density_g/cm³": 5.81}, "site": "cell 2, site 93 (InGa2), an O that was chosen at random, apart from its cell's others", "that_O_in_the_perfect_film": {"its_metals_(and_how_many_O_each_has)": "Ga at 1.85 Å (5 O), Ga at 2.02 Å (5 O), In at 2.09 Å (6 O)", "Bader_charge_e": -1.29, "electron's_potential_energy_over_the_mean_at_O_eV": 0.72, "atoms_within_3.5_Å_xyz": "O 0.00 0.00 0.00; Ga -0.20 -0.24 1.83; Ga -0.71 -1.09 -1.54; In -0.44 1.90 -0.75; O -0.32 0.52 -2.48; O -1.79 0.90 1.95; O 1.20 -1.68 1.93; O -2.41 -1.29 -0.82; O -0.14 -2.78 -1.06; O 1.11 0.85 2.67; O -2.54 1.85 -0.79; O 3.31 -0.01 0.44; O -0.19 3.20 0.97; O 1.70 2.60 -1.28; Ga 2.67 -0.52 2.12"}, "cell's_gap_eV": {"r²SCAN": 1.59, "HSE06": 2.67, "DD-PBE0": 3.68, "HISS": 3.64, "HSE06, relaxed": 2.68}, "calculated_static_permittivity_in_the_correction": 12.9, "charges": [{"charge": "+2", "starting_structures": "31, of which 2 went to another place or bonding", "hydrogen_is": "one H on metal and a hydroxyl", "hydrogen": [{"nearest_O_Å": 2.506, "its_metals": "Ga at 1.68 Å (4 O), In at 1.97 Å (5 O)", "other_H_Å": 2.516, "Bader_charge_e": -0.47}, {"nearest_O_Å": 0.969, "next_O_Å": 2.25, "between_those_O_Å": 2.73, "nearest_O's_metals": "Ga at 2.01 Å (5 O), Ga at 2.10 Å (5 O), Ga at 2.17 Å (5 O)", "other_H_Å": 2.516, "Bader_charge_e": 0.59}], "from_the_chosen_site_Å": 1.11, "film's_change": {"furthest_move": "O by 0.52 Å", "move_over_0.5_Å": "1 O", "bonds_broken": "1 In–O", "bonds_made": "1 In–O"}, "atoms_within_3.5_Å_xyz": "H -0.77 0.92 0.38; H 0.77 -0.92 -0.38; O 0.27 -0.99 1.81; O 1.46 -1.57 -0.57; Ga -1.14 0.43 1.95; O 2.39 0.63 0.41; O -1.03 0.95 -2.11; Ga 1.78 0.09 2.10; Ga -1.84 -0.69 -1.94; O -1.16 -2.21 -1.19; In -1.34 2.48 -0.67; Ga 1.30 -2.52 1.37; O 0.17 1.46 2.80; Ga 3.02 -0.39 -1.03; Zn 2.20 2.37 -0.14; O -3.25 -0.63 -0.77; O 2.28 0.41 -2.62", "H's_wavenumbers_cm⁻¹": [3696, 1584, 979, 931, 764, 598], "formation_energy_eV": {"r²SCAN": 1.67, "HSE06": 1.86, "DD-PBE0": 2.71, "HISS": 2.7, "HSE06, relaxed": 1.93}, "of_which_the_images'_correction_in_r²SCAN_eV": 0.41, "to_add_for_a_free_energy_eV": {"for its O, against 0.2 bar of O₂": {"100 °C": -0.39}, "for its H, against 0.05 bar of H₂": {"100 °C": 0.76}, "note": "Those two gases can't be in equilibrium together. In H₂, water sets a far lower potential for O, which wasn't calculated."}}, {"charge": "+1", "starting_structures": "2, of which 2 gave electrons to the conduction band", "no_form": "r²SCAN found none here, and the hybrids weren't tried."}, {"charge": "0", "starting_structures": "39", "hydrogen_is": "two H on metals", "hydrogen": [{"nearest_O_Å": 2.506, "its_metals": "Ga at 1.63 Å (4 O), Zn at 1.70 Å (3 O)", "other_H_Å": 2.493, "Bader_charge_e": -0.45}, {"nearest_O_Å": 2.536, "its_metals": "Ga at 1.78 Å (4 O), In at 1.85 Å (5 O)", "other_H_Å": 2.493, "Bader_charge_e": -0.46}], "from_the_chosen_site_Å": 0.87, "film's_change": {"furthest_move": "Zn by 0.72 Å", "move_over_0.5_Å": "1 Zn", "bonds_broken": "1 Ga–O and 1 Zn–O", "bonds_made": "1 Zn–O"}, "atoms_within_3.5_Å_xyz": "Ga 0.18 0.11 1.15; H -0.77 -0.93 0.31; H 0.77 0.93 -0.31; O -1.33 1.35 1.35; O 1.65 -1.24 1.29; In 0.04 2.33 -1.26; Zn -0.94 -2.53 -0.23; Ga -0.44 -0.83 -2.56; O 1.49 1.20 2.11; O -2.10 -0.82 -1.81; O 0.33 -2.28 -1.78; O 0.25 0.87 -2.86; O -0.46 -0.55 2.98; O -2.05 2.28 -1.45; Ga 3.08 -0.05 1.53; Ga -3.03 0.73 -1.58", "H's_wavenumbers_cm⁻¹": [1846, 1548, 967, 935, 783, 586], "formation_energy_eV": {"r²SCAN": 3.35, "HSE06": 3.26, "DD-PBE0": 3.27, "HISS": 3.39, "HSE06, relaxed": 3.26}, "to_add_for_a_free_energy_eV": {"for its O, against 0.2 bar of O₂": {"100 °C": -0.39}, "for its H, against 0.05 bar of H₂": {"100 °C": 0.64, "250 °C": 0.89}, "note": "Those two gases can't be in equilibrium together. In H₂, water sets a far lower potential for O, which wasn't calculated."}}], "level_(+2/0)_from_the_conduction_edge_eV": {"r²SCAN": 0.84, "HSE06": 0.7, "DD-PBE0": 0.28, "HISS": 0.35, "HSE06, relaxed": 0.67}, "stable_charge_at_the_conduction_edge,_before_any_hop": {"r²SCAN": "+2", "HSE06": "+2", "DD-PBE0": "+2", "HISS": "+2", "HSE06, relaxed": "+2"}, "those_methods_agree_on_it": true, "formation_energy_of_this_site's_vacancy_with_no_H,_before_any_settling_elsewhere,_by_charge_eV": {"+2": {"r²SCAN": 2.38, "HSE06": 2.56, "DD-PBE0": 3.45, "HISS": 3.51, "HSE06, relaxed": 2.63}, "0": {"r²SCAN": 3.1, "HSE06": 2.88, "DD-PBE0": 2.94, "HISS": 3.22, "HSE06, relaxed": 2.88}}, "energy_of_filling_it_from_H₂,_for_each_H,_with_electrons_at_the_conduction_edge_eV": {"from charge 0 to 0": {"r²SCAN": 0.13, "HSE06": 0.19, "DD-PBE0": 0.16, "HISS": 0.09, "HSE06, relaxed": 0.19}, "from charge +2 to 0": {"r²SCAN": 0.49, "HSE06": 0.35, "DD-PBE0": -0.09, "HISS": -0.06, "HSE06, relaxed": 0.32}}, "note_on_the_runs": "A run of rough relaxations has up to four, with the time of all and the steps of the longest.", "run_times": ["rough r²SCAN relaxations of a search, in our DFT code, 23 runs (174 to 175 atoms): 63 to 844 s each on 4 vCPUs (AMD EPYC, Intel Xeon).", "relaxations with a learned potential, and not DFT, 2 runs (175 atoms): 6 to 7 s each on one shared H100.", "r²SCAN relaxation and single point, in our DFT code, 4 runs (174 to 175 atoms): 206 to 444 s each on 8 vCPUs (AMD EPYC, Intel Xeon).", "single points in HSE06, DD-PBE0, HISS, with the search for lower states, in our DFT code, 2 runs (175 atoms): 42 to 46 s each on one H100.", "HSE06 relaxation and single point, in our DFT code, 2 runs (175 atoms): 24 to 25 s each on one H100.", "r²SCAN force constants by finite differences, in our DFT code, 3 runs (174 to 175 atoms): 198 to 616 s each on 8 vCPUs (AMD EPYC, Intel Xeon).", "the molecule O₂ in each method, in our DFT code (2 atoms): 42 s on one H200.", "the molecule H₂ in each method, in our DFT code (2 atoms): 59 s on one H200.", "single points in HSE06, DD-PBE0, HISS, with the search for lower states, in our DFT code (174 atoms): 1,868 s on 16 vCPUs (Intel Xeon).", "HSE06 relaxation and single point, in our DFT code (174 atoms): 1,232 s on 16 vCPUs (Intel Xeon).", "single points in r²SCAN, HSE06, DD-PBE0, HISS, with the search for lower states, in our DFT code (174 atoms): 2,889 s on 32 vCPUs (AMD EPYC).", "single points in HSE06, with the search for lower states, in our DFT code (174 atoms): 39 s on one H100."]}